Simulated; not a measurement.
{"material": "amorphous SiO₂/largely crystalline HfO₂ with an oxide layer of 75% W and 25% Y", "family": "dipole layers between amorphous silica and largely crystalline hafnia", "design": {"dopant": "Y", "codopant": "W", "share": 75}, "added_cations_1e14_per_cm2": {"W": 5.44, "Y": 1.81}, "method": "Learned potentials made this structure. NEP89 quenched the two films, and PET-MAD relaxed them, and then, with every mass set to 25 u, melted the middle of the stack at 5000 K, held it at 3200 K for 4.5 ps, cooled it to 1400 K in 9 ps and then to 100 K, and relaxed it. r²SCAN at 500 eV (PAW, Γ point, dipole correction) then relaxed it for up to 12 steps, towards 0.12 eV/Å. Atoms tagged 0 stayed where the potentials put them, and those tagged 2 moved as one body. The undoped stacks' and crystalline oxides' values were calculated beforehand in the DFT code, with the same PAW files. A threshold shift is the vacuum step of a blank, which is the same stack with a layer of HfO₂, less this stack's.", "check_against_measurements": "This method missed its check: for six elements, differences between mean shifts were 0.32 V off, where 0.25 was allowed and predicting no change gives 0.44. That supports a large change's direction, and not its size. The other quantities are unchecked. No measured shift was compared for W. Measured with Y alone, in other stacks: −0.14 V for 0.1 nm of its oxide, and −0.22 V for 0.7 nm (Zheng et al., IEEE Transactions on Electron Devices, 2022).", "limits": "There is no silicon channel, gate metal or fixed charge, and the layer was put at the interface by hand. The potentials have no explicit long-range electrostatics. PET-MAD's energies favour large dipoles more than r²SCAN's do, so it probably exaggerates differences between layers. The slab's free faces can set its gap. The melt's height is fixed by an assumed volume for each oxide, which the added thickness mostly repeats.", "note": "This is one small glass. Its step scatters from glass to glass by 0.6 to 1.2 V, depending on the layer, so only the mean of many is a prediction. A state's shares are as the DFT code divides it among the atoms, and another division would give other shares.", "zero_of_the_shifts": "The blank only adds HfO₂ to HfO₂, which should shift nothing, yet its vacuum step lies 0.26 ± 0.05 V from that of the stack with no layer, for an unknown cause. So the zero of these shifts is unsure by about that much, and those from the blank were mostly more negative than the measured ones. This layer's mean shift is negative from the blank and positive from the stack with no layer, so the calculation doesn't show which way it moves a threshold.", "threshold_shift_of_all_cells_V": {"mean": -0.235, "standard_error": 0.076, "cells": 127, "mean_from_the_stack_with_no_layer": 0.027}, "r2SCAN": {"vacuum_step_hafnia_less_silica_eV": -1.855, "slab_gap_eV": 3.398, "highest_filled_state_shares": {"O": 0.95, "Si": 0.01, "Hf": 0.03, "W": 0.01, "Y": 0.0}, "lowest_empty_state_shares": {"O": 0.38, "Si": 0.0, "Hf": 0.07, "W": 0.54, "Y": 0.01}, "threshold_shift_V": 0.159, "largest_force_left_eV_per_angstrom": 0.105, "dopants": {"W": {"effective_coordination_number": 4.45, "oxygen_bond_angstrom": 1.827, "share_of_its_oxygens_on_Si": 0.14, "share_of_its_oxygens_on_Hf": 0.64}, "Y": {"effective_coordination_number": 4.93, "oxygen_bond_angstrom": 2.215, "share_of_its_oxygens_on_Si": 0.2, "share_of_its_oxygens_on_Hf": 0.5}}, "Si_O_Si_bridges": 45, "oxygens_on_one_Si": 6, "O_O_bonds": 0}, "structure_from_the_learned_potentials": {"cell_angstrom": [10.5, 10.5, 30.0], "elements": "O O O O O Si Si O O O O O O O Si O O Si O O O Si Si Si Si O O Si O O O Si O Si O O O O O O O Si O O O Si O Si O O Si Si O O Si O Si O O Si Si O O O Si O Si O O Si O Si O O O O Hf Hf O Hf Hf O O O O O O O O Hf O O Hf Hf O Hf O Hf Hf O O O Hf O Hf Hf O Hf O Hf O O O O Hf O Hf Hf O Hf O Hf O Hf O O O O O O O O O O O O O O O Hf Hf Hf O O O O W O O W O O Y O O O O O O O W O W O O O O W W Y O O O", "tags": "00010000110000011110000101110100111110010010011010111110110100111001111021121221221111122221212221111121122211212212122211121112221211222121211211111111111111111111111111111", "positions_angstrom": [[8.595, 2.858, 5.061], [7.49, 2.323, 7.371], [4.572, 2.184, 7.655], [4.693, 6.319, 14.42], [8.938, 7.068, 8.312], [7.246, 3.088, 5.962], [4.482, 1.883, 6.066], [7.182, 4.684, 6.244], [7.589, 1.299, 13.912], [2.7, 1.021, 9.155], [0.291, 10.341, 7.725], [3.583, 8.041, 5.609], [9.866, 8.601, 6.019], [5.073, 6.066, 6.173], [10.054, 2.414, 5.663], [10.242, 4.77, 11.343], [3.38, 4.762, 9.772], [4.283, 1.513, 9.084], [5.213, 1.646, 12.907], [5.875, 2.416, 5.382], [7.478, 7.368, 6.211], [3.532, 6.531, 6.213], [8.811, 2.454, 8.293], [5.583, 6.236, 13.047], [6.568, 6.095, 6.748], [8.817, 3.718, 9.274], [2.764, 9.313, 10.716], [4.061, 2.122, 11.899], [2.935, 6.519, 7.734], [4.688, 2.337, 10.401], [10.207, 0.818, 5.325], [3.209, 9.513, 6.196], [3.548, 3.605, 12.255], [10.129, 8.876, 11.474], [0.597, 10.031, 12.046], [2.842, 1.064, 12.04], [8.994, 1.137, 9.222], [2.65, 5.409, 5.399], [6.499, 6.269, 8.368], [4.843, 10.47, 9.315], [4.184, 0.282, 5.821], [2.167, 3.931, 5.94], [1.07, 5.91, 9.441], [8.343, 9.506, 7.838], [10.048, 2.59, 7.273], [7.666, 6.825, 9.358], [7.976, 4.065, 18.947], [9.527, 10.202, 8.735], [8.019, 5.789, 10.529], [0.786, 3.398, 5.237], [3.473, 4.967, 11.385], [2.216, 10.073, 12.13], [9.92, 9.242, 9.929], [4.774, 5.871, 11.71], [0.772, 5.97, 11.045], [2.064, 4.099, 7.575], [3.264, 9.964, 9.282], [10.323, 8.693, 14.832], [1.741, 9.798, 5.601], [8.769, 4.358, 10.763], [8.673, 8.107, 7.043], [3.147, 9.31, 7.799], [0.258, 7.404, 11.529], [6.484, 7.522, 12.739], [7.191, 8.606, 11.756], [3.262, 2.797, 5.536], [2.335, 5.307, 8.645], [7.139, 8.131, 10.2], [6.482, 10.042, 12.014], [6.356, 0.566, 13.263], [8.718, 8.82, 12.237], [0.245, 10.005, 6.135], [4.043, 2.696, 24.872], [7.302, 1.201, 19.457], [7.36, 4.53, 15.942], [1.601, 2.696, 24.933], [8.974, 1.008, 20.778], [2.751, 4.445, 24.507], [9.251, 7.945, 22.919], [0.874, 9.761, 19.192], [0.162, 6.194, 23.409], [9.292, 9.7, 24.869], [5.107, 6.176, 21.358], [10.459, 6.289, 21.296], [10.231, 2.807, 14.426], [2.608, 5.969, 21.002], [5.602, 6.306, 16.822], [9.291, 2.7, 24.871], [6.85, 2.697, 24.926], [2.75, 0.945, 24.506], [6.531, 0.948, 23.108], [7.857, 9.566, 20.635], [7.997, 4.447, 24.5], [3.893, 4.447, 20.773], [1.601, 9.694, 24.932], [0.164, 2.697, 23.403], [9.253, 0.953, 22.915], [1.289, 2.639, 19.575], [3.779, 1.05, 20.843], [10.341, 9.781, 21.215], [5.25, 2.604, 21.056], [2.144, 5.737, 11.862], [2.75, 7.944, 24.509], [4.92, 9.68, 21.239], [1.312, 6.509, 19.584], [5.412, 6.198, 23.399], [6.526, 4.448, 23.109], [7.997, 7.946, 24.501], [5.585, 4.602, 19.577], [3.696, 2.909, 17.111], [4.003, 0.948, 22.921], [1.244, 6.106, 17.439], [6.85, 6.198, 24.924], [4.044, 9.7, 24.878], [9.112, 7.969, 20.877], [4.002, 7.951, 22.922], [4.037, 7.715, 20.666], [8.0, 0.948, 24.498], [1.279, 0.946, 23.117], [0.166, 9.695, 23.402], [3.336, 6.776, 18.773], [9.212, 4.528, 20.755], [2.088, 0.711, 19.889], [5.413, 2.697, 23.4], [4.054, 0.934, 16.374], [0.319, 4.563, 19.453], [5.627, 2.635, 18.03], [1.277, 4.448, 23.121], [1.603, 6.195, 24.939], [4.046, 6.198, 24.875], [2.169, 8.488, 20.155], [6.851, 9.698, 24.927], [5.664, 7.987, 19.329], [3.092, 3.689, 18.936], [9.248, 4.453, 22.916], [3.999, 4.451, 22.919], [9.292, 6.196, 24.88], [7.889, 2.895, 21.092], [1.279, 7.941, 23.12], [6.178, 9.91, 19.479], [5.412, 9.698, 23.403], [3.466, 6.723, 16.822], [10.29, 7.964, 19.243], [6.528, 7.948, 23.11], [10.078, 5.736, 15.113], [5.17, 3.183, 15.447], [6.605, 3.0, 19.522], [10.182, 1.013, 19.178], [8.055, 6.281, 20.503], [5.677, 4.892, 15.48], [2.407, 3.053, 15.197], [2.452, 9.482, 13.651], [6.826, 6.17, 18.645], [1.713, 2.171, 17.511], [4.254, 8.671, 16.54], [8.081, 3.447, 11.844], [10.393, 2.664, 21.206], [8.812, 6.266, 17.571], [2.189, 7.524, 15.461], [6.539, 10.018, 17.364], [0.896, 2.352, 15.698], [3.757, 4.813, 16.458], [5.188, 10.106, 16.207], [10.244, 3.583, 16.846], [1.31, 9.4, 17.198], [5.742, 10.062, 14.491], [2.638, 2.798, 21.167], [10.155, 5.412, 16.787], [1.381, 9.135, 15.303], [8.155, 3.336, 13.923], [4.623, 0.564, 19.139], [1.076, 0.615, 15.307], [6.461, 4.96, 13.643]]}, "structure_after_r2SCAN": {"cell_angstrom": [10.5, 10.5, 30.0], "elements": "O O O O O Si Si O O O O O O O Si O O Si O O O Si Si Si Si O O Si O O O Si O Si O O O O O O O Si O O O Si O Si O O Si Si O O Si O Si O O Si Si O O O Si O Si O O Si O Si O O O O Hf Hf O Hf Hf O O O O O O O O Hf O O Hf Hf O Hf O Hf Hf O O O Hf O Hf Hf O Hf O Hf O O O O Hf O Hf Hf O Hf O Hf O Hf O O O O O O O O O O O O O O O Hf Hf Hf O O O O W O O W O O Y O O O O O O O W O W O O O O W W Y O O O", "tags": "00010000110000011110000101110100111110010010011010111110110100111001111021121221221111122221212221111121122211212212122211121112221211222121211211111111111111111111111111111", "positions_angstrom": [[8.595, 2.858, 5.061], [7.49, 2.323, 7.371], [4.572, 2.184, 7.655], [5.004, 6.168, 14.378], [8.938, 7.068, 8.312], [7.246, 3.088, 5.962], [4.482, 1.883, 6.066], [7.182, 4.684, 6.244], [8.018, 1.468, 13.623], [2.775, 1.018, 9.19], [0.291, 10.341, 7.725], [3.583, 8.041, 5.609], [9.866, 8.601, 6.019], [5.073, 6.066, 6.173], [10.054, 2.414, 5.663], [10.164, 4.793, 11.44], [3.412, 4.787, 9.76], [4.357, 1.505, 9.081], [5.444, 1.649, 12.856], [5.875, 2.416, 5.382], [7.478, 7.368, 6.211], [3.532, 6.531, 6.213], [8.811, 2.454, 8.293], [5.772, 6.265, 12.939], [6.568, 6.095, 6.748], [8.889, 3.802, 9.162], [2.875, 9.272, 10.659], [4.251, 2.11, 11.888], [2.935, 6.519, 7.734], [4.826, 2.323, 10.372], [10.207, 0.818, 5.325], [3.209, 9.513, 6.196], [3.708, 3.587, 12.228], [10.251, 8.872, 11.474], [0.763, 9.994, 12.057], [3.036, 1.036, 12.019], [8.995, 1.145, 9.225], [2.65, 5.409, 5.399], [6.499, 6.269, 8.368], [4.918, 10.458, 9.253], [4.184, 0.282, 5.821], [2.167, 3.931, 5.94], [1.044, 5.804, 9.474], [8.343, 9.506, 7.838], [10.048, 2.59, 7.273], [7.668, 6.84, 9.339], [8.695, 3.894, 18.648], [9.527, 10.202, 8.735], [8.0, 5.803, 10.514], [0.786, 3.398, 5.237], [3.544, 4.948, 11.375], [2.392, 10.048, 12.059], [9.961, 9.286, 9.953], [4.819, 5.897, 11.7], [0.798, 5.914, 11.084], [2.064, 4.099, 7.575], [3.34, 9.964, 9.252], [10.74, 8.521, 14.853], [1.741, 9.798, 5.601], [8.749, 4.372, 10.658], [8.673, 8.107, 7.043], [3.147, 9.31, 7.799], [0.394, 7.402, 11.49], [6.476, 7.678, 12.655], [7.32, 8.682, 11.69], [3.262, 2.797, 5.536], [2.335, 5.307, 8.645], [7.215, 8.172, 10.154], [6.788, 10.204, 11.803], [6.747, 0.727, 13.065], [8.843, 8.74, 12.247], [0.245, 10.005, 6.135], [4.794, 2.531, 24.604], [8.034, 1.032, 19.198], [7.995, 4.351, 15.503], [2.352, 2.53, 24.665], [9.688, 0.853, 20.523], [3.501, 4.28, 24.239], [10.001, 7.78, 22.65], [1.594, 9.607, 19.011], [0.913, 6.029, 23.14], [10.042, 9.535, 24.601], [5.846, 6.024, 21.077], [11.202, 6.124, 21.03], [10.929, 2.726, 14.085], [3.356, 5.796, 20.676], [6.271, 6.052, 16.584], [10.041, 2.534, 24.603], [7.6, 2.532, 24.658], [3.5, 0.78, 24.238], [7.281, 0.782, 22.84], [8.598, 9.389, 20.365], [8.747, 4.282, 24.232], [4.624, 4.265, 20.526], [2.352, 9.528, 24.663], [0.915, 2.532, 23.134], [10.004, 0.788, 22.647], [2.01, 2.476, 19.342], [4.517, 0.901, 20.586], [11.078, 9.608, 20.96], [5.999, 2.429, 20.8], [2.162, 5.608, 11.887], [3.5, 7.779, 24.24], [5.658, 9.517, 20.972], [2.034, 6.345, 19.275], [6.163, 6.032, 23.13], [7.277, 4.282, 22.841], [8.748, 7.781, 24.232], [6.312, 4.417, 19.334], [4.344, 2.705, 16.862], [4.753, 0.782, 22.653], [1.866, 5.926, 17.132], [7.601, 6.032, 24.656], [4.794, 9.534, 24.61], [9.845, 7.786, 20.613], [4.752, 7.786, 22.654], [4.754, 7.547, 20.384], [8.75, 0.782, 24.23], [2.029, 0.781, 22.849], [0.916, 9.53, 23.134], [3.99, 6.674, 18.422], [9.945, 4.365, 20.484], [2.842, 0.563, 19.596], [6.163, 2.532, 23.132], [4.62, 0.692, 16.262], [1.038, 4.392, 19.182], [6.369, 2.484, 17.725], [2.027, 4.282, 22.853], [2.354, 6.029, 24.671], [4.796, 6.032, 24.607], [2.885, 8.322, 19.938], [7.602, 9.533, 24.658], [6.357, 7.833, 19.047], [3.851, 3.443, 18.721], [9.998, 4.288, 22.648], [4.75, 4.286, 22.65], [10.042, 6.031, 24.612], [8.633, 2.746, 20.807], [2.029, 7.776, 22.852], [6.909, 9.747, 19.225], [6.162, 9.533, 23.135], [4.048, 6.54, 16.45], [11.014, 7.785, 18.977], [7.279, 7.783, 22.842], [10.671, 5.588, 14.773], [5.766, 3.017, 15.2], [7.33, 2.827, 19.218], [10.899, 0.859, 18.949], [8.79, 6.109, 20.228], [6.268, 4.725, 15.222], [3.082, 2.746, 14.921], [2.779, 9.384, 13.5], [7.49, 6.027, 18.413], [2.319, 2.123, 17.255], [4.932, 8.437, 16.163], [8.074, 3.339, 11.621], [11.128, 2.503, 20.958], [9.424, 6.13, 17.253], [2.67, 7.383, 15.21], [7.196, 9.824, 17.118], [1.493, 2.228, 15.43], [4.366, 4.606, 16.293], [5.818, 9.936, 15.993], [10.809, 3.466, 16.532], [1.989, 9.257, 17.026], [6.374, 10.118, 14.302], [3.363, 2.631, 20.95], [10.763, 5.288, 16.455], [1.838, 8.979, 15.171], [8.868, 3.403, 13.563], [5.38, 0.433, 18.897], [1.44, 0.466, 15.186], [6.854, 5.08, 13.381]]}, "run_times": ["melt and quench of 2 cells with the learned potential PET-MAD, 64 runs (173 atoms): 2,105 to 6,368 s each on 4 vCPUs (AMD EPYC, Intel Xeon).", "r²SCAN relaxation, 128 runs (173 atoms): 142 to 796 s each on 16 vCPUs (AMD EPYC, Intel Xeon).", "HSE06 single point, 4 runs (173 atoms): 520 to 941 s each on 16 vCPUs (AMD EPYC, Intel Xeon)."]}